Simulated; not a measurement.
{"formula": "Cr2FeIr", "space_group": "Pmmm", "property": "relaxed structure and formation energy", "method": {"name": "r²SCAN", "program": "dft", "known_error": "On magnetic metals in our tests, it missed measured formation enthalpies by 0.08 eV per atom and volumes by 2% on average. Its competing phases and elements may have used any of our builds. Put on one zero, their energies agreed within 0.13 meV per atom in nine of ten, but about one magnetic run in fifty ended in another state."}, "notes": ["A learned potential took the relaxation's first steps, and DFT finished it. No distortion of lower symmetry was looked for, except any that an order of spins or orbitals brings, so the crystal may be unstable against one.", "The values with spin–orbit coupling rest on a further run, with no atom moved and the spins started along c. All the others leave it out.", "The hull is built from a list of measured and predicted phases of these elements, in the same method. Most of those were relaxed by a learned potential and then loosely by DFT, which in a few left the potential's cell as it was.", "In our tests the cohesive energies of 22 transition metals missed by 0.4 eV per atom on average, and a compound carries its elements' errors in proportion.", "The states at the Fermi level are averaged over about 0.1 eV.", "A label such as Cr1 counts that element's sites, in the structure's order.", "The formation energy is relative to antiferromagnetic bcc Cr, ferromagnetic bcc Fe and fcc Ir.", "Our list of phases has no other structure of this formula, so none was compared.", "r²SCAN puts the magnetic metals Cr, Fe and Co too low in energy beside many of their compounds, so one that has been made can seem unstable, most of all where that element is among its competing phases. In our tests, the formation energies of CoSb, Co₂P, Zr₂Co, HfCo₂, FeGe, FeSi and Cr₃Si lay about 0.1 to 0.2 eV per atom above measured ones, but those of Pt's alloys with Cr or Fe (CrPt₃, FePt, FePt₃ and Fe₃Pt) lay about as far below.", "r²SCAN can give a metal moments that are too large, or that the real one lacks, and can choose the wrong order.", "r²SCAN's large moments on Cr made several metals' volumes over 5% too large in our tests."], "structure": {"cell": {"a": 3.508, "b": 3.826, "c": 4.001}, "sites": [["Cr", "1a", 0, 0, 0], ["Cr", "1f", 0.5, 0.5, 0], ["Fe", "1d", 0.5, 0, 0.5], ["Ir", "1g", 0, 0.5, 0.5]], "relaxed_in": "r²SCAN", "before_relaxation": {"source": "a calculated one from the Alexandria database", "space_group": "P4/mmm", "cell": {"a": 3.651, "c": 3.688}, "sites": [["Cr", "2e", 0, 0.5, 0.5], ["Fe", "1a", 0, 0, 0], ["Ir", "1c", 0.5, 0.5, 0]]}}, "values": {"formation_energy_eV_per_atom": -0.013, "energy_above_hull_meV_per_atom": 125, "cohesive_energy_eV_per_atom": 4.7, "band_gap_eV": 0.0, "states_at_fermi_level_per_eV_per_atom": 0.97, "unenhanced_sommerfeld_coefficient_mJ_per_K2_per_mol_of_atoms": 2.28, "density_g_per_cm3": 10.89, "volume_Å3_per_atom": 13.42, "magnetic_order": "ferrimagnetic", "kind_of_order_is_decided_in_this_method": true, "net_moment_μB_per_formula_unit": 3.17, "formation_energy_with_spin_orbit_eV_per_atom": -0.013, "band_gap_with_spin_orbit_eV": 0.0, "states_at_fermi_level_with_spin_orbit_per_eV_per_atom": 0.96, "dimensions_of_bonding": 3, "is_polar": false, "nearest_neighbours_Å": {"Cr–Cr": 2.6, "Fe–Ir": 2.6}, "neighbours": {"Cr1": "4 Cr at 2.60 Å, 4 Fe at 2.66 Å and 4 Ir at 2.77 Å [cuboctahedron]", "Cr2": "4 Cr at 2.60 Å, 4 Ir at 2.66 Å and 4 Fe at 2.77 Å [cuboctahedron]", "Fe": "4 Ir at 2.60 Å and 8 Cr (4 at 2.66 and 4 at 2.77 Å) [cuboctahedron]", "Ir": "4 Fe at 2.60 Å and 8 Cr (4 at 2.66 and 4 at 2.77 Å) [cuboctahedron]"}, "shortest_distances_of_other_pairs_Å": {"Fe–Fe": 3.51, "Ir–Ir": 3.51}, "lowest_mixture_of_other_formulas": [{"formula": "CrIr", "space_group": "Pmma", "share_of_atoms": 0.333, "formation_energy_eV_per_atom": -0.249, "structure_is_by_analogy": true}, {"formula": "Fe3Ir", "space_group": "P4/mmm", "share_of_atoms": 0.333, "formation_energy_eV_per_atom": -0.164, "structure_is_by_analogy": true}, {"formula": "Cr", "share_of_atoms": 0.333}], "energy_above_that_mixture_meV_per_atom": 125}, "notes_on_the_results": {"notes": ["The crystal's relaxation began in space group P4/mmm with 4 atoms in the primitive cell, and didn't keep that symmetry."]}, "run_times": {"relaxation_and_ground_state": ["The learned potential PET-OMat, first guess at the structure, which DFT may not use (4 atoms): 9 s on 4 vCPUs (Intel Xeon).", "r²SCAN single point, 2 runs (4 atoms, spin-polarised): 82 s (200 k-points) and 4.6 min (864 k-points, light settings) on 4 vCPUs (Intel Xeon).", "r²SCAN relaxation, 2 runs (4 atoms, spin-polarised, 9 steps): 41 s (700 k-points) and 49 s (686 k-points) on 4 vCPUs (Intel Xeon).", "r²SCAN relaxation, 7 runs (spin-polarised): from 8 s (8 atoms, 384 k-points, 2 steps) to 55 s (4 atoms, 4,004 k-points, 6 steps) on 16 vCPUs (Intel Xeon), summing to 2.6 min.", "r²SCAN single point, 22 runs (light settings): from 10 s (4 atoms, 800 k-points) to 71 s (8 atoms, 432 k-points, spin-polarised) on 4 vCPUs (Intel Xeon), summing to 9.9 min.", "r²SCAN single point, 2 runs (8 atoms, 432 k-points, spin-polarised, light settings): 13 to 15 s each on 16 vCPUs (Intel Xeon).", "r²SCAN single point with band energies (4 atoms, 4,004 k-points, bands at 615 k-points, spin-polarised): 22 s on 16 vCPUs (Intel Xeon).", "r²SCAN single point with density of states (4 atoms, 2,662 k-points, spin-polarised): 24 s on 16 vCPUs (Intel Xeon).", "r²SCAN+SOC single point with density of states (4 atoms, 2,662 k-points): 68 s on 16 vCPUs (Intel Xeon).", "Together these used 2.5 vCPU-hours."]}}